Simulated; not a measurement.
{"formula": "SnS", "space_group": "Cmcm", "property": "electronic permittivity and Born charges", "method": {"name": "HSE06 perturbation theory, with the ions held, on the structure from r²SCAN+rVV10", "program": "dft", "known_error": "In our tests of HSE06 on 19 crystals without moments, the electronic permittivity was typically 2% from the measured one, and at worst 35% too low."}, "notes": ["The indices and the reflectance, at normal incidence, hold well below the gap and above the vibrations, and the polarisability is by Clausius and Mossotti's relation. A single permittivity is a mean over directions, and the single index and the reflectance follow from the mean electronic permittivity. The principal indices are listed lowest first, and the birefringence is their spread.", "Tensors have x along a and y in the plane of a and b, and a Born tensor is that of the atom at its site's listed position, with a row for each direction of the field.", "The values leave out spin–orbit coupling.", "The remaining notes are on the crystal's structure and ground state.", "A real form can lie above another if it is made at high pressure or temperature. DFT can also misrank two forms, as r²SCAN puts rutile above anatase, and hcp Co above bcc."], "caution": "Some of these results are doubtful; see the notes after them.", "values": {"electronic_permittivity": 15.4, "refractive_index": 3.92, "principal_refractive_indices": [3.409, 3.991, 4.311], "birefringence": 0.901, "reflectance_below_the_gap": 0.352, "electronic_polarisability_Å3_per_formula_unit": 9.43, "electronic_permittivity_tensor": [[15.9, 0, 0], [0, 11.6, 0], [0, 0, 18.6]], "born_charges_e": [{"site": "Sn", "mean": 4.51, "tensor": [[4.96, 0, 0], [0, 3.23, 0], [0, 0, 5.35]]}, {"site": "S", "mean": -4.51, "tensor": [[-4.96, 0, 0], [0, -3.23, 0], [0, 0, -5.35]]}]}, "measured": ["Measured on SnS (Pnma): electronic permittivity 19 (single crystal, along b, 300 K, oscillator fit to polarised far-infrared reflectivity).", "Measured on SnS (orthorhombic): refractive index 3.6 (single crystal, infrared, extrapolated to zero wavelength, excluding lattice and free-carrier parts, infrared reflection)."], "structure": {"cell": {"a": 4.062, "b": 11.566, "c": 4.063}, "sites": [["Sn", "4c", 0, 0.1251, 0.25], ["S", "4c", 0, 0.3476, 0.25]], "relaxed_in": "r²SCAN+rVV10", "starting_structure": "a measured one from the Crystallography Open Database"}, "ground_state": {"method": "r²SCAN+rVV10", "program": "dft", "energy_above_hull_meV_per_atom": 23, "magnetic_order": "none"}, "notes_on_the_results": {"notes": ["Light that passes straight through the layers has indices of 3.991 and 4.311, which differ by 0.319.", "Where the gap without exact exchange is narrow or closed, as it is here, HSE06's electronic permittivity can be far off.", "The structure's stability wasn't tested in HSE06. In r²SCAN+rVV10 a vibration at Γ is imaginary, at 94i cm⁻¹.", "The remaining notes are on the crystal's structure and ground state.", "The crystal lies 23 meV per atom above another structure of this formula, a measured one (COD 8104281) in space group Pnma.", "In r²SCAN+rVV10, a gap as narrow as this crystal's is often half the real one, or less."]}, "run_times": {"this_property": ["HSE06 single point (4 atoms, 120 k-points): 3.5 min on 16 vCPUs (AMD EPYC).", "HSE06 DFPT permittivity and Born charges with their ground state (4 atoms, 120 k-points, 2,800-point k-mesh for the field's response in a reduced basis, 18-point k-mesh for the exact exchange in that response): 14 min on 32 vCPUs (Intel Xeon).", "Together these used 8.6 vCPU-hours."]}}